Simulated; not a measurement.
{"formula": "Cs3SiF7", "space_group": "P4/mbm", "property": "Seebeck coefficient against doping and temperature", "of": {"carriers": "holes"}, "method": {"name": "Boltzmann equation at a constant relaxation time, on r²SCAN's bands with spin–orbit coupling", "program": "The DFT code and BoltzTraP2 26.3.1", "known_error": "In our only tests with gaps over 1 eV in r²SCAN, on three oxides and TiCoSb, whose gaps reach 2.2 eV, it fell short of all 14 measured coefficients, typically by a third. Our checks add no k-points between the lines that a note describes, so a value can occasionally be off by several times what they show, above all where many bands cross near an edge, as in a supercell."}, "notes": ["Each mass is that of one parabolic band with as many holes and the same conductivity or Seebeck coefficient.", "While one sign of carrier conducts, the coefficient depends on how the relaxation time changes with energy, and not on its length. The second set of values has scattering in proportion to the density of states, which in doped crystals missed measurements by more, nearly always falling short, and sometimes had the wrong sign.", "Doping only moves the Fermi level in the static crystal's bands, which is crude at 10²¹ per cm³. Phonon drag and polarons are left out, and whether the crystal can be so doped or so heated isn't calculated.", "The remaining notes are on the crystal's structure and ground state.", "The gap of a halide in r²SCAN is typically 25 to 35% too narrow, by our tests."], "caution": "Some of these results are doubtful; see the notes after them.", "structure": {"cell": {"a": 8.256, "c": 6.175}, "sites": [["Cs", "2a", 0, 0, 0], ["Cs", "4h", 0.1935, 0.6935, 0.5], ["Si", "2d", 0, 0.5, 0], ["F", "2b", 0, 0, 0.5], ["F", "4g", 0.1452, 0.6452, 0], ["F", "8k", 0.3973, 0.8973, 0.1953]], "relaxed_in": "r²SCAN", "starting_structure": "a measured one from the Crystallography Open Database"}, "values": {"net_doping_per_cm3": [1e+18, 1e+19, 1e+20, 1e+21], "seebeck_coefficient_microvolt_per_K": {"300 K": [798, 599, 400, 198], "600 K": [838, 640, 441, 241], "900 K": [858, 659, 460, 260]}, "seebeck_coefficient_with_scattering_by_density_of_states_microvolt_per_K": {"300 K": [814, 616, 417, 213], "600 K": [847, 649, 450, 249], "900 K": [866, 667, 469, 268]}, "seebeck_coefficient_by_axis_microvolt_per_K": {"a": {"300 K": [794, 595, 396, 193], "600 K": [826, 628, 429, 228], "900 K": [844, 646, 447, 246]}, "c": {"300 K": [null, null, null, 385], "600 K": [970, 772, 572, 365], "900 K": [944, 745, 546, 341]}}, "conductivity_over_relaxation_time_1e18_per_ohm_m_s": {"300 K": [0.0095, 0.095, 0.95, 9.4], "600 K": [0.0086, 0.086, 0.86, 8.4], "900 K": [0.0077, 0.077, 0.77, 7.6]}, "conductivity_over_relaxation_time_by_axis_1e18_per_ohm_m_s": {"a": {"300 K": [0.014, 0.14, 1.4, 14], "600 K": [0.012, 0.12, 1.2, 11], "900 K": [0.01, 0.1, 1.0, 9.7]}, "c": {"300 K": [null, null, null, 0.72], "600 K": [0.0021, 0.021, 0.21, 2.4], "900 K": [0.0032, 0.032, 0.32, 3.4]}}, "fermi_level_below_the_valence_band_top_eV": {"300 K": [-0.19, -0.13, -0.07, 0.0], "600 K": [-0.41, -0.29, -0.17, -0.05], "900 K": [-0.65, -0.47, -0.29, -0.1]}, "conductivity_mass_in_electron_masses": {"300 K": [3.0, 3.0, 3.0, 3.0], "600 K": [3.3, 3.3, 3.3, 3.3], "900 K": [3.6, 3.6, 3.7, 3.7]}, "seebeck_mass_in_electron_masses": {"300 K": [11, 11, 10, 9.5], "600 K": [7.2, 7.2, 7.2, 6.8], "900 K": [5.6, 5.6, 5.6, 5.3]}, "highest_power_factor_over_relaxation_time_1e10_W_per_m_K2_s": {"300 K": 37, "600 K": 49, "900 K": 51}, "doping_at_that_power_factor_per_cm3": {"300 K": 1e+21, "600 K": 1e+21, "900 K": 1e+21}, "seebeck_coefficient_at_that_power_factor_microvolt_per_K": {"300 K": 198, "600 K": 241, "900 K": 260}, "gap_of_these_bands_eV": 6.75}, "ground_state": {"method": "r²SCAN", "program": "dft", "energy_above_hull_meV_per_atom": 0, "magnetic_order": "none"}, "notes_on_the_results": {"notes": ["The bands have a gap of 6.75 eV, against a gap of 6.76 eV without spin–orbit coupling.", "Within 0.3 eV of their top, the valence bands have maxima at Γ (one valley, shared by 2 bands), at M (one valley, 0.02 eV lower), at Γ (one valley, 0.09 eV lower), at M (one valley, 0.11 eV lower) and further off at other points. Valleys with a barrier of under 15 meV between them count as one. Where two bands cross, the interpolation can make the crossing look like a valley.", "The sums count the calculated bands' states within 1.2 eV of the band edges, with BoltzTraP2's limit on the Fermi function's argument (fd._FD_XMAX) set to 60. For the second set, our script finds the mean squared velocity at each energy in bins of 0.005 meV, on up to eight randomly shifted k-meshes.", "BoltzTraP2 interpolated the bands from 415 k-points that symmetry leaves distinct, and misses further points near the edges by about 1 meV. The crystal's lattice planes lie up to 8.3 Å apart, so each k-point near a band edge was put on a line of 16 across the zone, at right angles to those planes. As a check, the sums were repeated with lines of half as many, with other random shifts. That changes the given tables of Seebeck coefficients and conductivities by 5% or less, with a coefficient's size taken as at least 86 μV/K and at most 500. Any that it changes by over 5%, or doesn't give, is null, as is an axis's coefficient wherever its conductivity is. So is any mass or power factor that rests on one, or itself changes by over 10%, or whose best doping isn't settled.", "The values without an axis are for grains of all orientations side by side. It can conduct under 5% as well along c as it does at best, so the coefficient there is of little use.", "The highest power factor is sought among the dopings of 10¹⁷ to 10²¹ per cm³ that give the coefficient the carriers' own sign, and leave the Fermi level within 0.5 eV of the gap. At 300, 600 and 900 K it is still rising at one of those limits."]}, "run_times": {"this_property": ["r²SCAN+SOC single point with band energies, 3 runs (22 atoms, 24 k-points): from 25 s (bands at 18 k-points) to 67 s (bands at 93 k-points) on 16 vCPUs (AMD EPYC), summing to 2.6 min.", "r²SCAN+SOC single point with band energies (22 atoms, 24 k-points, bands at 244 k-points): 4.9 min on 16 vCPUs (Intel Xeon).", "BoltzTraP2, band interpolation and Boltzmann transport, 2 runs (22 atoms, 10 bands): 12 s (415 irreducible k-points) and 14 s (351 irreducible k-points) on 4 vCPUs (AMD EPYC).", "BoltzTraP2, band interpolation and search for valleys (22 atoms, 10 bands, 177 irreducible k-points): 2 s on 4 vCPUs (AMD EPYC).", "Together these used 2.0 vCPU-hours."]}}